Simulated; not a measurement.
{"title": "Diffusion of Li through Ni₃Si, by Ni vacancies", "series": ["Guests in Ni₃Si, on the Ni site", "Li in silicides, on a metal's site"], "method": "Plane-wave PAW DFT in our DFT code, in a neutral periodic cell of the ideal crystal, of fixed size, at 0 K, with no zero-point energy or spin–orbit coupling. The learned potential PET-MAD-S 1.6 proposed starting structures, and gives none of the values. r²SCAN relaxed them with quicker settings: a 2×2×2 k-mesh, a smearing of 0.2 eV, coarser grids, larger cores for a host's late metals, and plane waves that fade out around 390 eV. r²SCAN's energies are single points at those structures, on a 7×7×7 mesh (interpolated from a coarser one) with that cutoff at 510 eV and a search for lower electronic and magnetic states, and are extrapolated from a smearing of 0.1 eV to none. PBEsol, RPBE and optB86b-vdW gave single points on the coarse mesh, with spin only where r²SCAN has moments and with those structures stretched to each one's own lattice, and take r²SCAN's correction for the mesh.", "search": "The potential found 11 forms and tried 48 paths between them. r²SCAN then made 12 relaxations, screened the saddles that could matter by single points, and made 4 climbing-image elastic bands, from bent starts. No saddle's vibrations were calculated. The search allows one vacancy, within 4.5 Å of the guest, and at most one host atom on a wrong site, so it leaves out clusters of vacancies. This is diffusion through the perfect lattice, while in a real film grain boundaries are often much faster.", "definitions": "The migration barrier is the highest saddle of the lowest path found on which the guest can travel without end, over the defect's lowest form. The pair has to travel as a whole, so the vacancy must also get round the guest, or leave it and come back. A binding energy is positive where the two attract. The activation energies are the highest saddle over the lone guest on its site, with and without the cost of making the vacancy, and hold at low temperature while few guests are paired. But where a vacancy costs less than the binding energy, most guests on these sites are paired in equilibrium, so the one with equilibrium vacancies counts from the pair, and equals the migration barrier. Clusters aren't allowed for. A guest that prefers another sort of site has to pay that difference too. A removed host atom goes to a reservoir at either of two limits. Each is where the host meets that pure element (face-centred cubic Ni; diamond-cubic Si) or, if that comes first, where the other element's vacancies cost nothing. Each method has its own limits, which are named as in r²SCAN. These are outer bounds, which ignore antisites, the host's other compounds and any that the guest would form. A relaxation volume is by how much the defect would swell a free crystal, and directions are on the conventional cell's three axes.", "known_errors": "Against measurements, the main method's activation energies with equilibrium vacancies, taken at a pure element's chemical potential or midway between the two and not at these records' narrower limits, were 51% off on average (2.25 eV, and at worst 101% too high, for Mo in MoSi₂) for 10 cases in TiC, ZrC, NbC, NiAl, MoSi₂, TiSi₂, CoSi₂ and TiN, and 9 were too high. That misses our mark for the values. The other functionals erred alike. The cell's size and the search's limits explain a part. The rest, which wasn't tested, is probably that real samples are off stoichiometry, and diffuse by clusters of defects or along boundaries. So diffusion in a real film may be many decades faster. The barrier wasn't checked apart from the other terms. In tests, a final mesh 1.6 times as dense moved 9 barriers by 0.01 eV on average (0.4% of their size, and 0.03 eV at most), and 21 vacancies' formation energies by 0.03 eV on average (1.4% of their size, and 0.13 eV at most). Cells of twice the size moved 14 barriers by 0.09 eV on average (3.0% of their size, and 0.39 eV at most), and 12 vacancies' formation energies by 0.07 eV on average (2.3% of their size, and 0.29 eV at most). VASP in our DFT code's place moved 7 barriers by 0.01 eV on average (0.3% of their size, and 0.02 eV at most), and 4 vacancies' formation energies by 0.01 eV on average (0.3% of their size, and 0.02 eV at most). The search can miss a lower path or form. Of 53 routes that a test searched again, twice as hard and with other potentials, 4 ended with a saddle or a resting form over 0.1 eV lower, and 2 with one that much higher, by up to 23% of the barrier. Binding energies are less sure in proportion. The denser mesh moved 7 of them by 0.03 eV on average (9% of their size, and 0.06 eV at most), and the larger cells moved 10 by 0.04 eV (10%, and 0.14 eV at most).", "doubts": ["Some of these results are doubtful; see the notes after them."], "host": {"name": "Ni₃Si", "structure": "Cu₃Au type", "space_group": "Pm-3m (221)", "r²SCAN lattice constants, Å": [3.464, 3.464, 3.464], "r²SCAN bulk modulus, GPa": 240, "supercell": "108 sites, at least 10.39 Å from their images", "formation energy, eV per atom": {"r²SCAN": -0.43, "PBEsol": -0.53, "RPBE": -0.43, "optB86b-vdW": -0.45}, "r²SCAN mean Bader charges, e": {"Ni": -0.16, "Si": 0.47}, "r²SCAN chemical potentials, in eV from the pure elements'": {"Ni-rich": {"Ni": 0.0, "Si": -1.74}, "Si-rich": {"Ni": -0.58, "Si": 0.0}}}, "values": {"migration barrier, eV": {"r²SCAN": 1.07, "PBEsol": 1.03, "RPBE": 0.85, "optB86b-vdW": 0.91}, "vacancy's formation energy, eV": {"against pure Ni": {"r²SCAN": 1.57, "PBEsol": 1.7, "RPBE": 1.43, "optB86b-vdW": 1.56}, "Ni-rich": {"r²SCAN": 1.57, "PBEsol": 1.7, "RPBE": 1.43, "optB86b-vdW": 1.56}, "Si-rich": {"r²SCAN": 0.99, "PBEsol": 1.0, "RPBE": 0.86, "optB86b-vdW": 0.96}}, "activation energy with equilibrium vacancies, eV": {"Ni-rich": {"r²SCAN": 2.59, "PBEsol": 2.69, "RPBE": 2.23, "optB86b-vdW": 2.43}, "Si-rich": {"r²SCAN": 2.01, "PBEsol": 1.99, "RPBE": 1.67, "optB86b-vdW": 1.83}}, "binding energy of the lowest pair, eV": {"r²SCAN": 0.05, "PBEsol": 0.04, "RPBE": 0.05, "optB86b-vdW": 0.04}, "activation energy at a fixed concentration of vacancies, eV": {"r²SCAN": 1.02, "PBEsol": 0.99, "RPBE": 0.8, "optB86b-vdW": 0.87}, "r²SCAN binding energy of a pair 4.24 Å apart, eV": -0.02, "the path's highest hop that moves the guest": {"in which": "the guest moves 2.23 Å", "its top over the lowest pair, eV": {"r²SCAN": 0.47, "PBEsol": 0.48, "RPBE": 0.41, "optB86b-vdW": 0.45}}, "directions": "That barrier is for travel in all three dimensions.", "agreement": "r²SCAN, PBEsol, RPBE and optB86b-vdW put the migration barrier from 0.85 to 1.07 eV, a spread of 21% of r²SCAN's value."}, "rates": {"about": "Each is log₁₀ of a rate in s⁻¹, as ν exp(−E/kT) with that functional's energy. ν is 4.2 THz, the frequency in a sine-shaped well of the limiting hop's r²SCAN height, length and mass. That leaves out the entropy and the number of equivalent hops, which can add two or more decades, and an error of 0.1 eV is 0.75 decades at 400 °C.", "one pair's passages over the highest saddle": {"100 °C": {"r²SCAN": -1.9, "PBEsol": -1.3, "RPBE": 1.2, "optB86b-vdW": 0.3}, "400 °C": {"r²SCAN": 4.6, "PBEsol": 4.9, "RPBE": 6.3, "optB86b-vdW": 5.8}, "800 °C": {"r²SCAN": 7.6, "PBEsol": 7.8, "RPBE": 8.6, "optB86b-vdW": 8.4}}}, "the lowest form, in r²SCAN": {"form": "The guest is on a site of Ni, 0.11 Å from its centre. Empty site: Ni (2.3 Å from the guest).", "guest's nearest atoms' distances, Å": {"Ni": [2.38, 2.38, 2.41, 2.43, 2.46, 2.46, 2.52], "Si": [2.5, 2.5, 2.56, 2.56]}, "guest's Bader charge, e": 0.82, "guest's Bader volume, Å³": 2.7, "guest's moment, μB": 0.0, "relaxation volume, Å³": -2.3, "atoms around the guest (x y z from it, Å)": "Ni 1.73 0.04 1.63; Ni -1.73 0.04 1.63; Ni 0.00 -1.64 -1.77; Ni 0.00 1.80 1.63; Ni 1.73 0.09 -1.75; Ni -1.73 0.09 -1.75; Si 1.82 -1.70 -0.09; Si -1.82 -1.70 -0.09; Ni 0.00 1.82 -1.74; Si 1.76 1.85 -0.05; Si -1.76 1.85 -0.05; Ni 0.00 -3.30 -0.04; Ni 0.00 0.04 3.35; Ni 3.47 0.09 -0.06; Ni -3.47 0.09 -0.06; Ni 0.00 0.10 -3.50"}, "the highest saddle, in r²SCAN": {"on a hop in which": "an atom of Ni moves 2.26 Å", "that atom's nearest atoms' distances, Å": {"Si": [2.21, 2.21], "Ni": [2.34, 2.34, 2.52, 2.77, 2.77], "Li": [2.52]}, "guest's nearest atoms' distances, Å": {"Ni": [2.37, 2.38, 2.38, 2.46, 2.46, 2.46, 2.48, 2.52], "Si": [2.54, 2.54, 2.54, 2.54]}, "guest's Bader charge, e": 0.82, "guest's Bader volume, Å³": 2.6, "guest's moment, μB": 0.0, "relaxation volume, Å³": -0.8, "atoms around the guest (x y z from it, Å)": "Ni 1.66 0.00 -1.69; Ni 0.03 -1.69 1.68; Ni 0.03 1.69 1.68; Ni -0.09 1.74 -1.73; Ni -0.09 -1.74 -1.73; Ni -1.78 0.00 1.69; Ni -1.80 0.00 -1.71; Ni 2.42 0.00 0.71; Si -1.84 1.75 -0.01; Si -1.84 -1.75 -0.01; Si 1.66 1.93 -0.07; Si 1.66 -1.93 -0.07; Ni -0.01 0.00 3.42; Ni -0.07 0.00 -3.45; Ni -0.08 3.47 -0.01; Ni -0.08 -3.47 -0.02"}, "path": {"about": "Energies here are r²SCAN's with the quicker settings, over form A, which is the lowest with the final ones. These hops can be repeated without end, and each round advances the guest by 2.0 Å along [1 -1 1] on average.", "forms": {"A": {"energy, eV": 0.0, "form": "The guest is on a site of Ni, 0.11 Å from its centre. Empty site: Ni (2.3 Å from the guest)."}, "B": {"energy, eV": 0.08, "form": "The guest is on a site of Ni, 0.02 Å from its centre. Empty site: Ni (3.5 Å from the guest)."}}, "hops": [{"from": "A", "to": "B", "in which": "an atom of Ni moves 2.26 Å", "top, eV": 1.07}, {"from": "B", "to": "A", "in which": "an atom of Ni moves 2.26 Å", "top, eV": 1.07}, {"from": "A", "to": "A", "in which": "an atom of Ni moves 2.37 Å", "top, eV": 1.04}, {"from": "A", "to": "A", "in which": "the guest moves 2.23 Å", "top, eV": 0.47}]}, "notes_on_the_results": {"doubts": ["A host atom's hop limits the path, and atoms can take wrong sites well under its top. Cycles with two host atoms on wrong sites weren't tried, so the barrier is an upper bound."]}, "run_times": ["r²SCAN relaxation of the perfect supercell, in our DFT code (108 atoms): 38 s on 16 vCPUs (AMD EPYC).", "r²SCAN single points at the full cutoff, on the fine mesh with a search for lower electronic states, and on the coarse mesh, in our DFT code, 8 runs (107 to 108 atoms): 52 to 80 s each on one H100.", "single points in PBEsol, RPBE, optB86b-vdW, in our DFT code, 4 runs (107 to 108 atoms): 13 to 101 s each on one H100.", "relaxations of a reference crystal or molecule in each functional, in our DFT code, 8 runs (1 to 8 atoms): 4 to 20 s each on 8 vCPUs (AMD EPYC).", "a search for forms and paths with the learned potential PET-MAD-S 1.6, which only proposes structures (107 atoms): 440 s on 8 vCPUs (Intel Xeon).", "a stretch of the search for the lowest path, which is many r²SCAN relaxations and elastic bands, in our DFT code (107 atoms): 74 s on one H100.", "a search for single sites' forms with the learned potential PET-MAD-S 1.6, which only proposes structures, 2 runs (107 to 108 atoms): 78 to 270 s each on 4 vCPUs (AMD EPYC, Intel Xeon).", "r²SCAN relaxations of one site, in our DFT code, 2 runs (107 to 108 atoms): 101 to 102 s each on 8 vCPUs (AMD EPYC, Intel Xeon Platinum 8488C)."]}